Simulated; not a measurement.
{"formula": "Sc2Zn2In", "space_group": "Cmmm", "property": "plasma frequency and Fermi velocity", "method": {"name": "r²SCAN", "program": "The DFT code and BoltzTraP2 26.3.1", "known_error": "In our tests on 28 metals, its plasma frequencies missed the measured ones by 13% in the median and were mostly too high, most of all in the magnets Fe and FeSn, at 1.7 and 2.6 times the measured."}, "notes": ["BoltzTraP2 interpolated the bands from 880 irreducible k-points. The sums over the Fermi surface are at 300 K, without spin–orbit coupling. The plasma frequency is Drude's, unscreened. All electrons are taken to have one mean free path λ, which isn't calculated. Correlations that make electrons heavier are left out."], "caution": "The crystal's structure or ground state is in some doubt; see the notes after the results.", "structure": {"cell": {"a": 4.289, "b": 13.62, "c": 3.288}, "sites": [["Sc", "4i", 0, 0.1223, 0], ["Zn", "4j", 0, 0.2962, 0.5], ["In", "2c", 0.5, 0, 0.5]], "relaxed_in": "r²SCAN", "starting_structure": "a calculated one from the Alexandria database"}, "values": {"plasma_frequency_eV": 4.49, "rms_fermi_velocity_1e5_m_per_s": 4.45, "resistivity_times_mean_free_path_1e-16_ohm_m2": 11.5, "lowest_plasma_frequency_eV": 3.99, "highest_plasma_frequency_eV": 5.06, "resistivity_times_mean_free_path_along_best_axis_1e-16_ohm_m2": 9.28, "resistivity_times_mean_free_path_along_worst_axis_1e-16_ohm_m2": 14.1}, "ground_state": {"method": "r²SCAN", "program": "dft", "energy_above_hull_meV_per_atom": 13, "magnetic_order": "none"}, "notes_on_the_results": {"notes": ["The plasma frequency is 5.06 eV along c, 4.35 along b and 3.99 along a, with a root mean square of 4.49. On their own k-mesh, these sums have 0.75 states per eV and atom at the Fermi level.", "The resistivity times λ is 9.28 × 10⁻¹⁶ Ω m² along c, 12.2 along b and 14.1 along a, with a harmonic mean of 11.5.", "The remaining notes are on the crystal's structure and ground state.", "Learned potentials relaxed some other structures of this formula and put them higher, and DFT didn't calculate them, so one may still be lower."]}, "run_times": {"this_property": ["r²SCAN single point with band energies, 4 runs (5 atoms, 432 k-points): from 11 s (bands at 149 k-points) to 17 s (bands at 320 k-points) on 4 vCPUs (AMD EPYC), summing to 56 s.", "r²SCAN single point with band energies (5 atoms, 432 k-points, bands at 880 k-points): 11 s on 16 vCPUs (AMD EPYC).", "BoltzTraP2, band interpolation and Boltzmann transport, 3 runs (5 atoms, 4 bands): from 6 s (149 irreducible k-points) to 7 s (880 irreducible k-points) on 4 vCPUs (AMD EPYC), summing to 20 s.", "Together these used 8.0 vCPU-minutes."]}}